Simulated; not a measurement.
{"formula": "Al2S3", "space_group": "Cc", "property": "refractive index and optical absorption", "method": {"name": "r²SCAN by independent particles, moved to HSE06's gap, without excitons, local fields, phonons or spin–orbit coupling", "program": "dft", "known_error": "In our tests on 54 crystals with direct gaps over 1.2 eV, it missed the refractive index measured below the gap by 3% on average, while Abbe numbers were about a quarter too high, and absorption near the edge was often only half the measured."}, "notes": ["The onsets share the error of HSE06's gap. In our tests on 150 semiconductors to which it gave 1 to 4 eV, HSE06 missed the measured gap by 0.3 eV on average, and was up to about 1 eV too narrow in ionic ones.", "Coordinates of k are in the reciprocal axes of the conventional cell.", "The remaining notes are on the crystal's structure and ground state.", "The gap in r²SCAN is typically 20 to 30% too narrow, by our tests."], "caution": "The crystal's structure or ground state is in some doubt; see the notes after the results.", "values": {"refractive_index_at_long_wavelengths": 2.15, "electronic_permittivity": 4.62, "refractive_index_at_589_nm": 2.22, "birefringence_at_long_wavelengths": 0.003, "birefringence_at_589_nm": 0.006, "abbe_number": 23, "onset_of_direct_absorption_at_1_per_μm_eV": 4.1, "onset_above_band_gap_eV": 0.48, "onset_of_direct_absorption_at_10_per_μm_eV": 4.88, "direct_absorption_at_589_nm_per_μm": 0, "efficiency_of_an_ideal_solar_cell_0.5_μm_thick_by_direct_absorption_percent": 0.0}, "structure": {"cell": {"a": 6.414, "b": 11.27, "c": 6.36, "beta": 108.66}, "sites": [["Al", "4a", 0, 0.0843, 0], ["Al", "4a", 0.0318, 0.2529, 0.5029], ["S", "4a", 0.1423, 0.4095, 0.3679], ["S", "4a", 0.1431, 0.0799, 0.3798], ["S", "4a", 0.1518, 0.2458, 0.8834]], "relaxed_in": "r²SCAN", "starting_structure": "a calculated one from the Alexandria database"}, "ground_state": {"method": "r²SCAN", "program": "dft", "energy_above_hull_meV_per_atom": 7, "magnetic_order": "none"}, "notes_on_the_results": {"notes": ["Every transition is moved up by 0.57 eV, which makes the least direct gap 3.62 eV, as in HSE06. That is also its band gap.", "The transition across r²SCAN's least direct gap, at the zone-boundary point k = (0, 1, 0), is weak: its Kane energy 2|p|²/m is 0.06 eV, as a mean over polarisations. The first transition at that point whose mean Kane energy is 1 eV or more lies 2.16 eV higher.", "Direct absorption that is under 1 per μm, but can still matter in a thick piece, begins at the least direct gap of 3.62 eV.", "Some polarisation reaches 1 per μm at 4.07 eV, and at 4.19 eV all of them do, a spread of 0.12 eV. The first polarisation lies at 5° from a and the last along b, 90° apart.", "Up to 11 eV, the mean ε₂, smoothed by 0.1 eV, has a peak of 10 at 7.4 eV.", "The remaining notes are on the crystal's structure and ground state.", "The crystal lies 7 meV per atom above another structure of this formula, one from the Materials Project in space group I4_1/amd."]}, "run_times": {"this_property": ["HSE06 single point with band energies (10 atoms, 3×3×3 k-mesh, bands at 5 k-points): 9 s on 16 vCPUs (AMD EPYC).", "r²SCAN single point with independent-particle optics (10 atoms, 80 k-points, 66 bands, k·p interpolation between the k-points): 36 s on 4 vCPUs (AMD EPYC).", "r²SCAN single point with independent-particle optics (10 atoms, 80 k-points, 1 k-point for the optics, 20 empty bands): 12 s on 4 vCPUs (AMD EPYC).", "Together these used 5.6 vCPU-minutes."]}}